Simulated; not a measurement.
{"formula": "La4CuSn8", "space_group": "Pmm2", "property": "orbital make-up of the electronic states", "method": {"name": "r²SCAN, with Löwdin's projections of the states", "program": "our DFT code", "known_error": "In our tests on 61 crystals, our DFT code and VASP agreed within 0.05 eV on a centre and 1 point on a share nine times in ten, but another choice of orbitals often changes a share by 10 to 60% of itself, and typically moves a centre by 0.1 eV, or by 0.3 for an early metal's d and 0.7 for a metal's p."}, "notes": ["Our DFT code projects the states on free atoms' orbitals, made orthogonal by Löwdin's method, and our own script averages over energy, so counts and shares are approximate.", "A shell's centre is the mean energy of the middle 80% of its filled states, over all its element's atoms, and its marks are the means around their 10% and 90% points. Its count includes its share of the bonds, so a formally empty shell has one too.", "Energies are from the Fermi level, and states are counted down to −12 eV, or −17 for La 5d, Sn 5s and Sn 5p. A shell may have gaps between its marks, so its centre is a mean and needn't be a level. Weight in a distant band can pull a mark far out, and the centre too.", "Densities of states are of both spins, and are converged to about 5%, except beside narrow peaks and in dips. Those at the Fermi level are averaged over about 0.1 eV, so beside a steep edge they take in its tail.", "The rest of the states lies in shells that aren't named, such as most elements' outer s, or in no orbital, as between the atoms. Most metals' empty p shells aren't projected on, so their neighbours' counts and shares take in part of that weight.", "The d shell of La is wide enough to take in part of the neighbours' states, so its weight in the filled states and at the Fermi level can be too high.", "The f shell of La is empty in the free atom, so its count is mixed in from other states, and its weight in the filled states and at the Fermi level depends much on the projection.", "These states are calculated without spin–orbit coupling, which would split Sn 5p."], "structure": {"cell": {"a": 4.447, "b": 4.544, "c": 18.325}, "sites": [["La", "1a", 0, 0, 0], ["La", "1b", 0, 0.5, 0.4953], ["La", "1c", 0.5, 0, 0.209], ["La", "1d", 0.5, 0.5, 0.7063], ["Cu", "1a", 0, 0, 0.7827], ["Sn", "1a", 0, 0, 0.3558], ["Sn", "1a", 0, 0, 0.6435], ["Sn", "1b", 0, 0.5, 0.1584], ["Sn", "1b", 0, 0.5, 0.8605], ["Sn", "1c", 0.5, 0, 0.5436], ["Sn", "1c", 0.5, 0, 0.8598], ["Sn", "1d", 0.5, 0.5, 0.0562], ["Sn", "1d", 0.5, 0.5, 0.3487]], "relaxed_in": "r²SCAN", "starting_structure": "a calculated one from the Alexandria database"}, "values": {"filled_shells": {"La 5d": {"electrons_per_atom": 2.2, "centre_eV": -1.87, "lower_mark_eV": -6.7, "upper_mark_eV": -0.3}, "La 4f": {"electrons_per_atom": 0.1, "centre_eV": -1.31, "lower_mark_eV": -4.7, "upper_mark_eV": -0.2}, "Cu 3d": {"electrons_per_atom": 9.7, "centre_eV": -3.39, "lower_mark_eV": -4.0, "upper_mark_eV": -2.5}, "Sn 5s": {"electrons_per_atom": 1.4, "centre_eV": -7.0, "lower_mark_eV": -9.0, "upper_mark_eV": -3.3}, "Sn 5p": {"electrons_per_atom": 2.7, "centre_eV": -2.13, "lower_mark_eV": -6.1, "upper_mark_eV": -0.5}}, "states_at_the_fermi_level_per_eV_per_atom": 0.44, "mean_states_per_eV_per_atom_in_ranges_from_the_fermi_level": {"−1.5 to 0 eV": 0.78, "−0.3 to 0 eV": 0.51, "0 to 0.3 eV": 0.35, "0 to 1.5 eV": 0.43}, "shares_at_the_fermi_level_percent": {"Sn 5p": 46, "La 5d": 40, "La 4f": 5, "Sn 5s": 4, "Cu 3d": 3, "the rest": 3}, "states_at_the_fermi_level_per_eV_per_atom_of_its_element": {"La 5d": 0.57, "La 4f": 0.069, "Cu 3d": 0.15, "Sn 5s": 0.03, "Sn 5p": 0.33}}, "ground_state": {"method": "r²SCAN", "program": "our DFT code", "energy_above_hull_meV_per_atom": 15, "magnetic_order": "none"}, "notes_on_the_results": {"notes": ["Within 1.5 eV of the Fermi level the density of states, per eV and atom and averaged over about 0.1 eV, is highest (1.03) at −1.20 eV. It stays above half of that from −2.28 to −0.23 eV, which reaches beyond those 1.5 eV. Within 1.5 eV of the Fermi level it is lowest (0.26) at +0.35 eV."]}, "run_times": {"this_property": ["Our DFT code, r²SCAN single point with density of states (13 atoms, 192 k-points, 900-point k-mesh for the density of states): 2.5 min on 16 vCPUs (AMD EPYC)."]}}